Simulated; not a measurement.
{"formula": "Y2Cu3Zn4Al", "space_group": "P-4m2", "property": "plasma frequency and Fermi velocity", "method": {"name": "r²SCAN", "program": "The DFT code and BoltzTraP2 26.3.1", "known_error": "In our tests on 28 metals, its plasma frequencies missed the measured ones by 13% in the median and were mostly too high, most of all in the magnets Fe and FeSn, at 1.7 and 2.6 times the measured."}, "notes": ["BoltzTraP2 interpolated the bands from 767 irreducible k-points. The sums over the Fermi surface are at 300 K, without spin–orbit coupling. The plasma frequency is Drude's, unscreened. All electrons are taken to have one mean free path λ, which isn't calculated. Correlations that make electrons heavier are left out."], "structure": {"cell": {"a": 3.977, "c": 10.744}, "sites": [["Y", "2g", 0, 0.5, 0.2541], ["Cu", "1a", 0, 0, 0], ["Cu", "2g", 0, 0.5, 0.6357], ["Zn", "1c", 0.5, 0.5, 0.5], ["Zn", "1d", 0, 0, 0.5], ["Zn", "2g", 0, 0.5, 0.8583], ["Al", "1b", 0.5, 0.5, 0]], "relaxed_in": "r²SCAN", "starting_structure": "a calculated one from the Alexandria database"}, "values": {"plasma_frequency_eV": 5.94, "rms_fermi_velocity_1e5_m_per_s": 6.86, "resistivity_times_mean_free_path_1e-16_ohm_m2": 9.88, "lowest_plasma_frequency_eV": 4.36, "highest_plasma_frequency_eV": 6.59, "resistivity_times_mean_free_path_along_best_axis_1e-16_ohm_m2": 8.0, "resistivity_times_mean_free_path_along_worst_axis_1e-16_ohm_m2": 18.7}, "ground_state": {"method": "r²SCAN", "program": "dft", "energy_above_hull_meV_per_atom": 77, "magnetic_order": "none"}, "notes_on_the_results": {"notes": ["The plasma frequency is 6.59 eV in the ab plane and 4.36 along c, with a root mean square of 5.94. On their own k-mesh, these sums have 0.49 states per eV and atom at the Fermi level.", "The resistivity times λ is 8.00 × 10⁻¹⁶ Ω m² in the ab plane and 18.7 along c, with a harmonic mean of 9.88."]}, "run_times": {"this_property": ["r²SCAN single point with band energies (10 atoms, 256 k-points, bands at 56 k-points): 24 s on 4 vCPUs (AMD EPYC).", "r²SCAN single point with band energies, 6 runs (10 atoms, 256 k-points): from 13 s (bands at 126 k-points) to 27 s (bands at 767 k-points) on 16 vCPUs (AMD EPYC), summing to 2.0 min.", "BoltzTraP2, band interpolation and Boltzmann transport, 4 runs (10 atoms, 9 bands): from 10 s (56 irreducible k-points) to 15 s (767 irreducible k-points) on 4 vCPUs (AMD EPYC), summing to 49 s.", "Together these used 36 vCPU-minutes."]}}